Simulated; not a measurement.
{"formula": "C11H8AuCl2N", "space_group": "Cc", "property": "orbital make-up of the electronic states", "method": {"name": "r²SCAN+rVV10, with Löwdin's projections of the states", "program": "our DFT code", "known_error": "In our tests on 61 crystals, our DFT code and VASP agreed within 0.05 eV on a centre and 1 point on a share nine times in ten, but another choice of orbitals often changes a share by 10 to 60% of itself, and typically moves a centre by 0.1 eV, or by 0.3 for an early metal's d and 0.7 for a metal's p."}, "notes": ["Our DFT code projects the states on free atoms' orbitals, made orthogonal by Löwdin's method, and our own script averages over energy, so counts and shares are approximate.", "A shell's centre is the mean energy of the middle 80% of its filled states, over all its element's atoms, and its marks are the means around their 10% and 90% points. Its count includes its share of the bonds, so a formally empty shell has one too.", "Energies are from the valence-band top, and states are counted down to −12 eV. A shell may have gaps between its marks, so its centre is a mean and needn't be a level. Weight in a distant band can pull a mark far out, and the centre too.", "The shares of the highest filled and the lowest empty state are means over any states that are degenerate with them. Those within 0.3 eV can differ, since a flatter band nearby can outweigh that state.", "The rest of the states lies in shells that aren't named, such as most elements' outer s, or in no orbital, as between the atoms. Most metals' empty p shells aren't projected on, so their neighbours' counts and shares take in part of that weight.", "These states are calculated without spin–orbit coupling, which would split Au 5d.", "The remaining notes are on the crystal's structure and ground state.", "In a crystal of molecules, the gap in r²SCAN+rVV10 was typically 35 to 45% narrower than by G₀W₀ in our tests."], "caution": "Some of these results are doubtful; see the notes after them.", "structure": {"cell": {"a": 14.044, "b": 10.048, "c": 7.336, "beta": 93.78}, "sites": [["N", "4a", 0.0028, 0.1747, 0.0056], ["H", "4a", 0.0571, 0.4915, 0.9242], ["H", "4a", 0.1219, 0.2595, 0.9064], ["H", "4a", 0.1659, 0.4264, 0.2532], ["H", "4a", 0.2373, 0.3532, 0.6981], ["H", "4a", 0.2541, 0.2207, 0.1923], ["H", "4a", 0.3031, 0.1739, 0.6266], ["H", "4a", 0.3932, 0.0222, 0.0353], ["H", "4a", 0.4164, 0.2334, 0.0791], ["Au", "4a", 0.0486, 0.0178, 0.4856], ["C", "4a", 0.0154, 0.4075, 0.9652], ["C", "4a", 0.0524, 0.2803, 0.9551], ["C", "4a", 0.2364, 0.4333, 0.2026], ["C", "4a", 0.2766, 0.4435, 0.673], ["C", "4a", 0.286, 0.317, 0.1683], ["C", "4a", 0.368, 0.4358, 0.6091], ["C", "4a", 0.3744, 0.1856, 0.581], ["C", "4a", 0.3774, 0.3236, 0.1048], ["C", "4a", 0.4142, 0.3117, 0.5682], ["C", "4a", 0.4183, 0.4466, 0.0769], ["C", "4a", 0.4252, 0.0756, 0.5289], ["Cl", "4a", 0.0864, 0.2387, 0.4648], ["Cl", "4a", 0.1989, 0.039, 0.8701]], "relaxed_in": "r²SCAN+rVV10", "starting_structure": "a measured one from the Crystallography Open Database"}, "values": {"filled_shells": {"N 2p": {"electrons_per_atom": 3.5, "centre_eV": -5.64, "lower_mark_eV": -10.5, "upper_mark_eV": -2.0}, "H 1s": {"electrons_per_atom": 0.7, "centre_eV": -5.72, "lower_mark_eV": -9.8, "upper_mark_eV": -3.0}, "Au 5d": {"electrons_per_atom": 9.0, "centre_eV": -3.87, "lower_mark_eV": -6.2, "upper_mark_eV": -1.5}, "C 2p": {"electrons_per_atom": 2.8, "centre_eV": -4.67, "lower_mark_eV": -9.5, "upper_mark_eV": -0.9}, "Cl 3p": {"electrons_per_atom": 5.5, "centre_eV": -1.58, "lower_mark_eV": -4.2, "upper_mark_eV": -0.6}}, "shares_within_0.3_eV_of_the_valence_band_top_percent": {"C 2p": 78, "Cl 3p": 14, "Au 5d": 5, "N 2p": 3, "the rest": 1}, "shares_within_0.3_eV_of_the_conduction_band_bottom_percent": {"C 2p": 29, "Au 5d": 25, "Cl 3p": 19, "N 2p": 11, "H 1s": 2, "the rest": 15}, "shares_of_the_highest_filled_state_percent": {"C 2p": 87, "Cl 3p": 7, "Au 5d": 3, "N 2p": 3, "the rest": 1}, "shares_of_the_lowest_empty_state_percent": {"Au 5d": 29, "Cl 3p": 21, "C 2p": 19, "N 2p": 10, "H 1s": 3, "the rest": 18}}, "ground_state": {"method": "r²SCAN+rVV10", "program": "our DFT code", "energy_above_hull_meV_per_atom": 229, "magnetic_order": "none"}, "notes_on_the_results": {"notes": ["What a shell has below the lowest energy that is counted, as in the 2s bands of N, O and F, is left out, so its count can be short. That limit may run through a band here, so the marks and centres of N 2p may depend on it.", "The remaining notes are on the crystal's structure and ground state.", "Its volume ends 6% smaller and its cell's c ends 6% shorter than in the measured structure from which it began. The calculation leaves out thermal and zero-point expansion."]}, "run_times": {"this_property": ["Our DFT code, r²SCAN+rVV10 single point with density of states (46 atoms, 36 k-points, 392-point k-mesh for the density of states): 4.2 min on 16 vCPUs (Intel Xeon)."]}}